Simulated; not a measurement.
{"formula": "Hf3Cu4Ga4", "space_group": "Immm", "property": "relaxed structure and formation energy", "method": {"name": "r²SCAN", "program": "dft", "known_error": "On alloys and other crystals with few anions or none in our tests, it missed measured formation enthalpies by 0.05 eV per atom and volumes by 1.5% on average. Its competing phases and elements may have used any of our builds. Put on one zero, their energies agreed within 0.13 meV per atom in nine of ten, but about one magnetic run in fifty ended in another state."}, "notes": ["A learned potential took the relaxation's first steps, and DFT finished it. No distortion of lower symmetry was looked for, except any that an order of spins or orbitals brings, so the crystal may be unstable against one.", "The values with spin–orbit coupling rest on a further run, with no atom moved. All the others leave it out.", "The hull is built from a list of measured and predicted phases of these elements, in the same method. Most of those were relaxed by a learned potential and then loosely by DFT, which in a few left the potential's cell as it was.", "In our tests the cohesive energies of 22 transition metals missed by 0.4 eV per atom on average, and a compound carries its elements' errors in proportion.", "The states at the Fermi level are averaged over about 0.1 eV.", "A label such as Hf1 counts that element's sites, in the structure's order.", "The formation energy is relative to hcp Hf, fcc Cu and α-Ga.", "Our list of phases has no other structure of this formula, so none was compared."], "structure": {"cell": {"a": 4.017, "b": 6.397, "c": 13.206}, "sites": [["Hf", "2a", 0, 0, 0], ["Hf", "4j", 0.5, 0, 0.3755], ["Cu", "8l", 0, 0.3046, 0.3259], ["Ga", "4h", 0, 0.1975, 0.5], ["Ga", "4i", 0, 0, 0.2145]], "relaxed_in": "r²SCAN", "before_relaxation": {"source": "a calculated one from the Alexandria database", "space_group": "Immm", "cell": {"a": 4.061, "b": 6.43, "c": 13.34}, "sites": [["Hf", "2a", 0, 0, 0], ["Hf", "4j", 0.5, 0, 0.3762], ["Cu", "8l", 0, 0.304, 0.3265], ["Ga", "4h", 0, 0.1981, 0.5], ["Ga", "4i", 0, 0, 0.2143]]}}, "values": {"formation_energy_eV_per_atom": -0.408, "energy_above_hull_meV_per_atom": 3, "cohesive_energy_eV_per_atom": 4.59, "band_gap_eV": 0.0, "states_at_fermi_level_per_eV_per_atom": 0.29, "unenhanced_sommerfeld_coefficient_mJ_per_K2_per_mol_of_atoms": 0.68, "density_g_per_cm3": 10.46, "volume_Å3_per_atom": 15.42, "magnetic_order": "none", "formation_energy_with_spin_orbit_eV_per_atom": -0.407, "band_gap_with_spin_orbit_eV": 0.0, "states_at_fermi_level_with_spin_orbit_per_eV_per_atom": 0.29, "dimensions_of_bonding": 3, "is_polar": false, "nearest_neighbours_Å": {"Cu–Ga": 2.4, "Hf–Ga": 2.79, "Hf–Cu": 2.87}, "neighbours": {"Hf1": "6 Ga (4 at 2.79 and 2 at 2.83 Å), 8 Cu at 3.30 Å and 4 Hf at 3.60 Å", "Hf2": "6 Cu (4 at 2.87 and 2 at 2.94 Å), 6 Ga (4 at 2.89 and 2 at 2.92 Å) and 3 Hf (1 at 3.29 and 2 at 3.60 Å) [2 more Ga at 3.41 Å]", "Cu": "4 Ga (1 at 2.40, 2 at 2.42 and 1 at 2.44 Å), 3 Cu (1 at 2.50 and 2 at 2.92 Å) and 5 Hf (2 at 2.87, 1 at 2.94 and 2 at 3.30 Å)", "Ga1": "2 Cu at 2.40 Å, 1 Ga at 2.53 Å and 6 Hf (2 at 2.79 and 4 at 2.89 Å)", "Ga2": "6 Cu (4 at 2.42 and 2 at 2.44 Å) and 3 Hf (1 at 2.83 and 2 at 2.92 Å)"}, "lowest_mixture_of_other_formulas": [{"formula": "HfCuGa", "space_group": "P6_3mc", "share_of_atoms": 0.764, "formation_energy_eV_per_atom": -0.467, "structure_is_from": "Alexandria"}, {"formula": "HfCu6Ga6", "space_group": "Immm", "share_of_atoms": 0.236, "formation_energy_eV_per_atom": -0.233, "structure_is_from": "Alexandria"}], "energy_above_that_mixture_meV_per_atom": 3}, "notes_on_the_results": {"notes": ["The relaxed crystal is itself among the listed phases, one from Alexandria.", "No lower state came from starting with parallel spins.", "Its electrons could fill whole bands, but these overlap the next by at least 1.29 eV."]}, "run_times": {"relaxation_and_ground_state": ["The learned potential PET-MAD, first guess at the structure, which DFT may not use (11 atoms): 10 s on 4 vCPUs (Intel Xeon).", "r²SCAN single point, 5 runs (11 atoms): from 15 s (192 k-points, light settings) to 34 s (540 k-points) on 4 vCPUs (AMD EPYC), summing to 1.8 min.", "r²SCAN relaxation (11 atoms, 240 k-points, 5 steps): 13 s on 16 vCPUs (AMD EPYC).", "r²SCAN single point with band energies (11 atoms, 240 k-points, bands at 210 k-points): 15 s on 16 vCPUs (AMD EPYC).", "r²SCAN single point with density of states (11 atoms, 135 k-points, 1,080-point k-mesh for the density of states): 12 s on 16 vCPUs (AMD EPYC).", "r²SCAN+SOC single point with density of states (11 atoms, 135 k-points, 1,080-point k-mesh for the density of states): 47 s on 16 vCPUs (AMD EPYC).", "Together these used 31 vCPU-minutes."]}}